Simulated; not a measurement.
{"property": "capture of carriers at a defect's level", "host": "zinc-blende ZnSe", "formula": "ZnSe", "space_group": "F-43m", "defect": "a vacancy of Se", "symbol": "v_Se", "level": "(+1/0)", "series": ["Capture at the levels of v_Se in zinc-blende ZnSe", "Capture at the (+1/0) level of v_Se in zinc-blende ZnSe, alone and with a neighbouring defect", "Capture at the (+1/0) level of defects on a site of Se in zinc-blende ZnSe", "Capture at the (+1/0) level of a vacancy on an anion's site, in several hosts"], "method": "Every value is calculated by DFT, and not measured, in our plane-wave PAW DFT code. Each is under its method's name: the screened hybrid HSE06; DD-r²SCAN, which is r²SCAN with a share of 1/ε∞ = 0.156 of unscreened exact exchange; the middle-range hybrid HISS; or plain r²SCAN, whose gap is too narrow. The cell has 216 sites, on r²SCAN's lattice, with one mean-value k-point and smooth cutoffs centred on 300 eV (HSE06 and HISS) and 360 eV (DD-r²SCAN and r²SCAN). The defect's runs and the band edges take large frozen cores for Se. Each charge's start came from a search of many sites, shapes and spins in r²SCAN and HSE06, on an earlier build. HSE06 relaxed those starts. To find two states that a downhill path joins, one charge's structure is then given the other charge and relaxed. Each method relaxed both states at those spins, and followed each along the line through the minima, with closed shells kept unpolarised. Lower electronic states were searched for at both minima's structures, and not at the other points. The points take a looser SCF tolerance than the default, which moved a test's energy by under 0.2 meV. Where the carrier leaves its orbital on the defect, the difference of the two curves is extended as a straight line. Levels have Kumagai and Oba's correction (Phys. Rev. B 89, 195205), and count from that method's own band edges. The ions beyond the cell are added, as a second vibration that a point charge displaces, to the relaxation energies, Huang–Rhys factors, light, barriers and cross-sections. Cross-sections follow Alkauskas, Yan and Van de Walle (Phys. Rev. B 90, 075202), on each method's anharmonic curves. All take HSE06's electron–phonon coupling with the bands within 26 meV of the edge, uncorrected for the cell's charge, and a point charge's Sommerfeld factor at HSE06's harmonic mean mass. That analysis is by our own code. There is no spin–orbit coupling, dispersion term, vibrational entropy or narrowing of the gap by vibrations.", "lab_check": {"result": "This kind missed most of the marks that were set before it was compared with measurements. Only its levels passed. The figures are HSE06's, mostly for Si, Ge and GaN, and no gate oxide or silicon nitride was checked.", "levels": "Passed in HSE06 and DD-r²SCAN, and missed in the other two. 55 of 57 were found, and missed by 0.13 eV on average (10% of the gap), and by up to 0.67. DD-r²SCAN's missed by 0.13, HISS's by 0.18 and r²SCAN's by 0.28. Differences within a host missed by 0.14 eV, which is 90% of their mean size, though those over 0.2 eV had the right sign in 93% of pairs. The only three in oxides (Ga₂O₃ and ZnO) were all about 0.4 eV too shallow (34 to 71% of their depth). HSE06's gaps of GaN and AlN are 8% too narrow, and the other hybrids' 5 to 16% too wide. Oxides' gaps may be further off.", "relaxation_energies": "Missed. 20 were too large by 0.17 eV on average (53% of the measured mean), as an offset and not a factor, and the other hybrids' were larger still. In GaN about 0.07 eV of that comes from how the measured ones are defined. Changes within a host were good to 28%, and those over 0.1 eV had the right sign in 96% of pairs. Ten phonon energies were 37% too low, largely as they leave out the ions beyond the cell.", "light": "Missed. All 16 energies were too low, by 0.45 eV on average (17%; DD-r²SCAN's missed by 12% and HISS's by 11%) and by up to 1.3 in ZnO, though changes over 0.2 eV within a host all had the right sign. Ten widths in GaN were within 11% on average, but their order was unreliable.", "cross_sections": "Missed badly. 30 of 44 got a value. The 16 that release under three times their relaxation energy were off by a median factor of 10, and by up to 10⁵. The other 14 were off by a median factor of about 6,000, and by up to 10¹⁰ or more, nearly all too low, as were all 7 at attractive centres.", "barriers": "Missed. The cross-sections' own had a value for only 11, which missed by 0.02 eV on average, or as much as their size. Of the 16 classical barriers on the curves, 8 were under 0.1 eV, and the rest were 0.12 to 2.3 eV. So a high barrier or a small cross-section here doesn't show that the real capture is slow."}, "known_error": "A random sample, of 69 levels of 25 defects, was repeated in HSE06 in a cell about twice as large, at one k-point. In gaps over 2 eV the levels moved by 0.3% of the gap on average, the relaxation energies by 1.5% of their mean and the barriers by 5% of theirs. In narrower gaps those were 1.3%, 7% and 27%, the last mostly in a few cases. Cross-sections typically moved under twofold, but at worst by over 10⁵ (in Ge). By the later, fuller set of those repeats, about one in nine distances between the minima, and one in seven Huang–Rhys factors, moved by 10% or more. Searching 26 crossings in all coordinates changed their barriers by about 20% of their mean, and lowered 5 by over 0.1 eV. In a small cell, VASP's HSE06 repeated 172 sums of the two relaxation energies to 0.3% of their mean in the wider gaps, and to 0.5% in the narrower. In one more it ended in another electronic state, and was 55% higher. A barrier that rests on an extended curve is rough. Searching 61 defects again, with three times the random moves, found a lower state at 7 of their 183 stable charges (4%).", "definitions": "Q is the mass-weighted distance along the straight line from the higher charge's minimum (x = 0) to the lower's (x = 1). A charge's relaxation energy is its energy at the other's structure above its own minimum. Its phonon energy is from the cell's curvature along Q about that minimum, and its Huang–Rhys factor counts the phonons in its relaxation. A barrier on the curves is the least classical energy at which the two states meet, with the carrier at its band's edge. Tunnelling or a crossing off the line can make a real activation energy far lower, and a repulsive centre's field adds to it. Marcus's is (released − λ)²/4λ, for the mean relaxation energy λ, where the two are within twofold. A capture is inverted if it releases more than the final charge's relaxation energy. Light's energies are vertical ones, between the level and that band's edge. They're given where they lie in the gap and both charges keep the carrier on the defect, and don't show that it glows. A width is at half height, for a Gaussian. It takes one vibration along the line for all those in the cell, and so is narrower than they would give wherever soft and stiff ones both take part. A cross-section is for direct capture by many phonons alone, into one final structure, and is the coefficient over √(3kT/m), with the density-of-states mass. It leaves out capture through excited or hydrogen-like states, other vibrations, Auger capture and light, so a real one can be far larger. The carrier is taken to be in its band, though many oxides trap holes by themselves. A host's atom between the sites, with an empty site beside it, has sometimes just swung aside by about 1 Å, with its bonds whole. A small v is a vacancy.", "notes_with_values_in_HSE06_unless_they_name_another_method": ["Some of these results are doubtful; see the notes after them."], "band_gap_eV": {"HSE06": 2.42, "DD-r²SCAN": 2.81, "HISS": 2.86, "r²SCAN": 1.87}, "level_above_valence_band_eV": {"HSE06": 0.93, "DD-r²SCAN": 1.2, "HISS": 1.38, "r²SCAN": 0.59}, "distance_between_the_minima_u½Å": {"HSE06": 12.02, "DD-r²SCAN": 12.81, "HISS": 12.18, "r²SCAN": 13.06}, "longest_move_of_an_atom_Å": {"HSE06": 0.86, "DD-r²SCAN": 0.95, "HISS": 0.88, "r²SCAN": 0.96}, "part_of_each_relaxation_energy_from_ions_beyond_the_cell_eV": 0.06, "states": [{"charge": 1, "net_spin_μB": 1, "structure_in_HSE06": "A 4-fold site of Se is empty.", "relaxation_is_a_rough_one_from_an_extended_curve_in": "HSE06, DD-r²SCAN and r²SCAN", "relaxation_energy_eV": {"HSE06": 1.22, "DD-r²SCAN": 1.35, "HISS": 1.44, "r²SCAN": 1.19}, "phonon_energy_meV": {"HSE06": 8, "DD-r²SCAN": 8, "HISS": 8, "r²SCAN": 8}, "Huang_Rhys_factor": {"HSE06": 150.0, "DD-r²SCAN": 160.0, "HISS": 170.0, "r²SCAN": 150.0}}, {"charge": 0, "net_spin_μB": 0, "structure_in_HSE06": "A 4-fold site of Se is empty.", "relaxation_energy_eV": {"HSE06": 1.25, "DD-r²SCAN": 1.3, "HISS": 1.24, "r²SCAN": 1.25}, "phonon_energy_meV": {"HSE06": 13, "DD-r²SCAN": 13, "HISS": 12, "r²SCAN": 13}, "Huang_Rhys_factor": {"HSE06": 95.0, "DD-r²SCAN": 100.0, "HISS": 98.0, "r²SCAN": 95.0}}], "electron_capture": {"reaction": "v_Se(+1) + e⁻ → v_Se(0)", "centre": "attractive", "energy_released_eV": {"HSE06": 1.49, "DD-r²SCAN": 1.61, "HISS": 1.49, "r²SCAN": 1.28}, "barrier_rests_on_an_extended_curve_in": "r²SCAN", "barrier_on_the_curves_eV": {"HSE06": 0.02, "DD-r²SCAN": 0.05, "HISS": 0.03, "r²SCAN": 0.0}, "Marcus's_barrier_eV": {"HSE06": 0.01, "DD-r²SCAN": 0.02, "HISS": 0.0, "r²SCAN": 0.0}, "emitted_light_eV": {"HSE06": 0.24, "DD-r²SCAN": 0.31, "HISS": 0.25}, "its_width_at_0_K_eV": {"DD-r²SCAN": 0.19, "HISS": 0.19}, "no_cross_section": "No usable electron–phonon coupling was obtained."}, "hole_capture": {"reaction": "v_Se(0) + h⁺ → v_Se(+1)", "centre": "neutral", "energy_released_eV": {"HSE06": 0.93, "DD-r²SCAN": 1.2, "HISS": 1.38, "r²SCAN": 0.59}, "barrier_rests_on_an_extended_curve_in": "HSE06, DD-r²SCAN and r²SCAN", "barrier_on_the_curves_eV": {"HSE06": 0.03, "DD-r²SCAN": 0.01, "HISS": 0.0}, "Marcus's_barrier_eV": {"HSE06": 0.02, "DD-r²SCAN": 0.0, "HISS": 0.0, "r²SCAN": 0.08}, "absorbed_light_that_frees_the_carrier_eV": {"HSE06": 2.18, "DD-r²SCAN": 2.5, "HISS": 2.61, "r²SCAN": 1.84}, "doubts_on_the_cross_section": "The coupling along the line is very weak, as it is where symmetry forbids it, so other vibrations, or a band just past the edge, may carry the capture.", "direct_multiphonon_cross_section_at_300_K_cm²": {"HSE06": 1.2e-15, "DD-r²SCAN": 3.1e-15, "HISS": 3.5e-15, "r²SCAN": 3.6e-17}, "its_range_among_the_hybrids_in_decades": 0.5, "in_HSE06": {"coupling_eV_per_u½Å": 0.0019, "coupling_taken_at": "v_Se(+1)", "Sommerfeld_factor_at_300_K": 1.0, "coefficient_at_300_K_cm³_per_s": 1.5e-08, "cross_section_cm²": {"150 K": 9.1e-16, "450 K": 1.1e-15}, "its_activation_energy_near_300_K_eV": 0.0}}, "agreement_between_methods": {"the_level_lies": {"in the gap's lower half": "HSE06, DD-r²SCAN, HISS and r²SCAN"}, "the_lower_barrier_on_the_curves_is": {"neither, within 0.05 eV or both too high": "HSE06, DD-r²SCAN and HISS", "the electron's": "r²SCAN"}, "the_electron's_capture_is": {"inverted": "HSE06, DD-r²SCAN, HISS and r²SCAN"}, "the_hole's_capture_is": {"not inverted": "HSE06, DD-r²SCAN, HISS and r²SCAN"}, "range_of_λ_among_the_hybrids_as_percent_of_its_mean": 8}, "atoms_in_HSE06": {"orbital_that_takes_the_carrier": "By Löwdin's projections at x = 0.5 and one k-point, which can make like atoms differ, it has 24% on Zn1 (mostly s), 17% on Zn2 (mostly s) and 17% on Zn3 (mostly s), and 3% on the half of the atoms that is furthest from the defect.", "bonds_and_near_distances_that_change_most_Å_from_+1_to_0": ["Zn2–Zn3 4.445 → 2.959", "Zn1–Zn3 4.086 → 2.960", "Zn1–Zn2 4.077 → 2.958", "Se6–Zn3 2.394 → 2.584", "Se5–Zn2 2.395 → 2.583", "Se4–Zn3 2.405 → 2.584", "Se3–Zn2 2.406 → 2.584", "Se8–Zn3 2.393 → 2.512", "Zn1–Se1 2.466 → 2.584"], "shortest_distances_between_a_vacancy's_neighbours_Å": ["Zn–Zn 4.08 → 2.96 (4.01 in the perfect crystal)", "Zn–Zn 4.09 → 2.96 (4.01 in the perfect crystal)", "Zn–Zn 4.45 → 2.96 (4.01 in the perfect crystal)", "Zn–Zn 4.13 → 4.08 (4.01 in the perfect crystal)", "Zn–Zn 4.48 → 4.08 (4.01 in the perfect crystal)", "Zn–Zn 4.49 → 4.08 (4.01 in the perfect crystal)"], "columns": "atom | place at x = 0, in Å from the defect's middle | move to x = 1, in Å | moments at x = 0 and 1, in μB | Bader charges likewise", "nearest_atoms": ["Zn1 | -1.33 -1.34 -1.32 | 0.18 0.18 0.38 | 0.31 0.00 | 0.55 0.59", "Zn2 | 1.55 -1.59 1.55 | -0.60 0.44 -0.40 | 0.11 0.00 | 0.77 0.59", "Zn3 | -1.59 1.55 1.55 | 0.45 -0.61 -0.40 | 0.11 0.00 | 0.77 0.59", "Zn4 | 1.58 1.58 -1.61 | 0.11 0.11 -0.07 | 0.09 0.00 | 0.79 0.82", "Se1 | -2.79 0.00 -2.79 | 0.09 -0.04 0.11 | 0.04 0.00 | -0.84 -0.85", "Se2 | -2.80 -2.80 0.01 | 0.01 0.01 0.01 | 0.04 0.00 | -0.85 -0.85", "Se3 | 2.82 0.01 2.81 | -0.13 -0.05 -0.11 | 0.01 0.00 | -0.85 -0.85", "Se4 | 0.01 2.82 2.82 | -0.05 -0.13 -0.11 | 0.01 0.00 | -0.85 -0.85", "Se5 | 2.84 -2.84 -0.03 | -0.15 0.14 0.07 | 0.02 0.00 | -0.84 -0.85", "Se6 | -2.84 2.84 -0.03 | 0.14 -0.15 0.07 | 0.02 0.00 | -0.84 -0.85", "Se7 | -0.03 -2.85 2.84 | 0.01 0.05 -0.05 | 0.02 0.00 | -0.84 -0.85", "Se8 | -2.85 -0.03 2.84 | 0.05 0.01 -0.05 | 0.02 0.00 | -0.84 -0.85"]}, "curves_in_HSE06": {"columns": "x | Q in u½Å | the cell's energy in eV above its own minimum, of v_Se(+1) | of v_Se(0). Brackets mark a point that the curve leaves out, as one charge's electrons are changing their state there or before it, and a dash one that wasn't obtained.", "points": ["-1.40 | -16.85 | 2.396 | –", "-1.05 | -12.64 | 1.287 | (3.094)", "-0.70 | -8.42 | 0.534 | (2.332)", "-0.35 | -4.21 | 0.126 | 1.742", "0.00 | 0.00 | 0.000 | 1.190", "0.12 | 1.50 | 0.016 | 0.991", "0.25 | 3.01 | 0.064 | 0.795", "0.38 | 4.51 | 0.147 | 0.605", "0.50 | 6.01 | 0.268 | 0.426", "0.62 | 7.52 | 0.429 | 0.265", "0.75 | 9.02 | 0.631 | 0.131", "0.88 | 10.52 | 0.872 | 0.037", "1.00 | 12.02 | (1.100) | 0.000", "1.25 | 15.06 | (1.326) | 0.231", "1.39 | 16.69 | (1.759) | 0.667", "1.52 | 18.25 | (2.579) | 1.489", "1.63 | 19.56 | (3.797) | 2.708"]}, "host_crystal": {"primitive_cell_Å": ["2.8333 -2.8333 0.0000", "-2.8333 0.0000 -2.8333", "2.8333 2.8333 0.0000"], "supercell_matrix": [[-3, 0, 3], [-3, 0, -3], [-3, -6, -3]], "nearest_image_Å": 17, "means_over_directions_in_r²SCAN": {"optical_permittivity": 6.41, "static_permittivity": 9.46, "mean_longitudinal_optical_phonon_meV": 31}, "masses_of_one_band_and_valley_in_HSE06": {"electron": {"density_of_states": 0.13, "harmonic_mean": 0.13}, "hole": {"density_of_states": 0.92, "harmonic_mean": 0.28}}}, "notes_on_the_results": {"notes_with_values_in_HSE06_unless_they_name_another_method": ["v_Se(+1) is never the lowest charge (a negative U), by at least 0.48 eV: +2 and 0 are equal at 1.41 eV from the valence band's edge.", "In HSE06, DD-r²SCAN, HISS and r²SCAN an atom moves by over 0.6 Å, so one straight vibration describes the change only roughly."]}, "run_times": ["HSE06 relaxation and search for lower electronic states in our DFT code, 3 runs (215 atoms): 29 to 46 s each on one H100.", "HSE06 in our DFT code: both charges' relaxations, the points of both curves, and the searches for lower electronic states (215 atoms): 287 s on one H100.", "HSE06 relaxation of the perfect supercell, and band edges in the primitive cell, in our DFT code (216 atoms): 13 s on one H100.", "HSE06 electron–phonon couplings with the band edges in our DFT code (215 atoms): 116 s on one H100.", "DD-r²SCAN in our DFT code: both charges' relaxations, the points of both curves, and the searches for lower electronic states (215 atoms): 447 s on one H100.", "DD-r²SCAN relaxation of the perfect supercell, and band edges in the primitive cell, in our DFT code (216 atoms): 15 s on one H100.", "HISS in our DFT code: both charges' relaxations, the points of both curves, and the searches for lower electronic states (215 atoms): 369 s on one H100.", "HISS relaxation of the perfect supercell, and band edges in the primitive cell, in our DFT code (216 atoms): 26 s on one H100.", "r²SCAN in our DFT code: both charges' relaxations, the points of both curves, and the searches for lower electronic states (215 atoms): 2,206 s on 32 vCPUs (Intel Xeon).", "r²SCAN relaxation of the perfect supercell, and band edges in the primitive cell, in our DFT code (216 atoms): 143 s on 32 vCPUs (Intel Xeon)."]}